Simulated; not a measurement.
{"material": "amorphous SiO₂/largely crystalline HfO₂ with an oxide layer of 50% Ba and 50% La, at 3.6×10¹⁴ cations/cm²", "family": "thinner and thicker dipole layers between amorphous silica and largely crystalline hafnia", "design": {"dopant": "La", "codopant": "Ba", "share": 50, "cations": 4}, "added_cations_1e14_per_cm2": {"Ba": 1.81, "La": 1.81}, "method": "Learned potentials made this structure. NEP89 quenched the two films, and PET-MAD relaxed them, and then, with every mass set to 25 u, melted the middle of the stack at 5000 K, held it at 3200 K for 4.5 ps, cooled it to 1400 K in 9 ps and then to 100 K, and relaxed it. r²SCAN at 500 eV (PAW, Γ point, dipole correction) then relaxed it for up to 12 steps, towards 0.12 eV/Å. Atoms tagged 0 stayed where the potentials put them, and those tagged 2 moved as one body. The undoped stacks' and crystalline oxides' values were calculated beforehand in the DFT code, with the same PAW files. A threshold shift is the vacuum step of a blank, which is the same stack with a layer of HfO₂, less this stack's. The blank's layer has as many cations as this one. What HSE06 adds to the blank is taken from a blank with eight. No cell was tested for whether bonds still join the silica to the hafnia.", "check_against_measurements": "At this dose the method failed its check. With La, Al and Y, mean shifts from the blank were 0.165 V off, where predicting no shift gives 0.166, though the three came out in the measured order. From the stack with no layer, which wasn't the check's zero, they were 0.05 V off. The measured values were interpolated or scaled from other doses, and the other elements and quantities are unchecked at this one. No measured shift was compared for Ba. Measured with La alone, in other stacks: −55 mV for each 10¹⁴/cm² (Suarez-Segovia et al., IEEE Electron Device Letters), and −0.35 V from a cap of unknown dose (Sato et al., VLSI Symposium 2008).", "limits": "There is no silicon channel, gate metal or fixed charge, and the layer was put at the interface by hand. The potentials have no explicit long-range electrostatics. PET-MAD's energies favour large dipoles more than r²SCAN's do, so it probably exaggerates differences between layers. The slab's free faces can set its gap. The melt's height is fixed by an assumed volume for each oxide, which the added thickness mostly repeats.", "note": "This is one small glass. Its step scatters from glass to glass by 0.6 to 1.2 V, depending on the layer, so only the mean of many is a prediction. A state's shares are as the DFT code divides it among the atoms, and another division would give other shares.", "zero_of_the_shifts": "The blank only adds HfO₂ to HfO₂, which should shift nothing, yet its vacuum step lies 0.21 ± 0.05 V from that of the stack with no layer, for an unknown cause. So the zero of these shifts is unsure by about that much, and those from the blank were mostly more negative than the measured ones.", "threshold_shift_of_all_cells_V": {"mean": -0.642, "standard_error": 0.069, "cells": 128, "mean_from_the_stack_with_no_layer": -0.429}, "r2SCAN": {"vacuum_step_hafnia_less_silica_eV": -2.469, "slab_gap_eV": 2.89, "highest_filled_state_shares": {"O": 0.95, "Si": 0.04, "Hf": 0.0, "La": 0.0, "Ba": 0.02}, "lowest_empty_state_shares": {"O": 0.4, "Si": 0.0, "Hf": 0.59, "La": 0.0, "Ba": 0.0}, "threshold_shift_V": 1.006, "largest_force_left_eV_per_angstrom": 0.112, "dopants": {"Ba": {"effective_coordination_number": 5.79, "oxygen_bond_angstrom": 2.725, "share_of_its_oxygens_on_Si": 0.87, "share_of_its_oxygens_on_Hf": 0.33}, "La": {"effective_coordination_number": 4.45, "oxygen_bond_angstrom": 2.423, "share_of_its_oxygens_on_Si": 0.5, "share_of_its_oxygens_on_Hf": 0.6}}, "Si_O_Si_bridges": 41, "oxygens_on_one_Si": 14, "O_O_bonds": 0}, "structure_from_the_learned_potentials": {"cell_angstrom": [10.5, 10.5, 28.0], "elements": "O Si O Si O O Si Si O Si O Si O O O O Si O O O O Si Si O O O Si O O O O O Si O O O O Si O O O O Si O O Si Si Si O O O Si O O Si O O O O O O Si Si O O O O O Si Si Si Si O O O O O Hf O Hf O Hf O O O O Hf O O O Hf O O O Hf Hf O O O O O Hf O O O Hf O O O O O Hf Hf Hf Hf Hf Hf O O Hf O O O O Hf Hf O Hf O O Hf O Hf O O O O Hf Hf Hf O O O O La Ba O O Ba O O La O", "tags": "110001111000001110101000011001101010100010010100000011001001111111111100121211121111221212211211111221221222122112122122212212122222111122121211111111111", "positions_angstrom": [[0.075, 1.187, 12.438], [6.761, 2.481, 11.231], [5.775, 4.204, 5.544], [0.482, 7.724, 6.188], [7.397, 4.171, 7.554], [2.876, 3.556, 9.864], [5.737, 10.228, 10.969], [6.793, 1.542, 15.396], [6.338, 3.695, 12.242], [7.151, 4.893, 6.108], [1.87, 5.605, 8.423], [2.647, 4.184, 8.433], [4.549, 8.046, 6.446], [10.038, 4.964, 7.419], [6.896, 2.786, 9.644], [6.382, 5.86, 10.948], [5.91, 6.945, 9.883], [0.224, 9.252, 5.643], [7.401, 7.727, 9.783], [6.677, 8.81, 7.558], [5.642, 1.316, 11.459], [1.114, 0.074, 6.096], [10.056, 5.0, 5.788], [2.691, 8.866, 8.349], [0.391, 0.531, 7.464], [1.587, 4.921, 11.815], [2.756, 5.41, 12.802], [0.072, 7.45, 7.763], [1.223, 1.496, 5.315], [10.273, 5.818, 10.008], [3.144, 9.5, 13.042], [8.544, 4.627, 5.284], [3.353, 8.758, 9.878], [0.797, 4.043, 5.308], [4.219, 5.279, 12.159], [3.434, 2.932, 5.599], [6.808, 10.277, 9.701], [5.918, 7.465, 7.077], [4.088, 4.281, 7.698], [10.306, 6.548, 5.306], [5.115, 8.724, 15.555], [8.363, 1.619, 7.649], [0.286, 5.98, 8.444], [10.396, 3.254, 10.766], [2.669, 10.062, 6.149], [5.815, 5.244, 12.349], [9.507, 0.617, 8.272], [7.537, 9.067, 8.904], [5.611, 6.534, 8.369], [2.092, 7.518, 6.136], [8.942, 9.605, 8.376], [4.738, 3.371, 6.502], [8.218, 1.993, 11.721], [9.848, 1.0, 9.816], [7.131, 2.637, 8.039], [1.788, 3.089, 7.561], [9.572, 5.056, 12.532], [5.706, 2.26, 7.272], [6.842, 6.506, 6.14], [2.855, 4.301, 14.013], [4.177, 10.129, 10.27], [9.752, 1.819, 11.221], [2.596, 2.96, 14.914], [4.493, 7.644, 10.212], [2.453, 6.949, 13.17], [6.216, 9.14, 11.982], [8.271, 1.604, 14.75], [2.127, 8.477, 10.897], [2.012, 8.426, 12.562], [0.057, 4.774, 11.292], [1.808, 2.898, 5.924], [3.081, 8.616, 6.783], [1.919, 9.525, 15.424], [1.872, 9.023, 22.712], [8.844, 2.742, 18.187], [5.372, 9.021, 22.708], [3.761, 0.064, 17.034], [0.159, 6.698, 18.463], [10.319, 8.354, 17.511], [3.623, 2.624, 22.275], [1.836, 2.647, 18.44], [3.622, 1.391, 18.537], [2.172, 7.886, 18.317], [3.572, 5.449, 17.052], [3.625, 4.093, 20.884], [7.125, 4.092, 20.893], [3.656, 6.685, 18.654], [1.881, 6.58, 22.657], [8.243, 8.727, 14.432], [0.122, 4.096, 20.896], [7.122, 2.619, 22.279], [1.884, 0.175, 19.029], [6.911, 0.652, 16.867], [8.872, 6.579, 22.664], [5.686, 9.463, 17.302], [10.428, 1.569, 18.56], [5.505, 0.87, 14.715], [6.513, 3.107, 15.874], [1.889, 5.416, 19.078], [1.876, 3.772, 22.704], [7.127, 1.367, 20.693], [3.782, 10.211, 14.77], [3.631, 6.621, 20.698], [0.115, 1.37, 20.698], [8.818, 5.943, 18.969], [5.375, 5.21, 21.181], [0.12, 9.342, 20.899], [7.126, 6.62, 20.702], [6.371, 6.114, 13.586], [3.621, 9.341, 20.892], [8.871, 3.77, 22.712], [5.262, 4.177, 17.041], [1.886, 4.273, 17.27], [3.624, 7.872, 22.285], [1.427, 9.506, 17.309], [0.122, 7.875, 22.292], [8.873, 5.211, 21.188], [5.215, 7.954, 18.597], [5.374, 1.327, 22.644], [7.123, 7.872, 22.289], [3.622, 1.366, 20.693], [8.818, 0.332, 19.106], [7.125, 9.339, 20.894], [5.374, 6.577, 22.658], [7.124, 7.304, 15.181], [0.121, 2.623, 22.282], [5.404, 0.208, 19.056], [5.374, 10.455, 21.175], [0.125, 6.622, 20.707], [8.871, 9.022, 22.716], [1.871, 10.458, 21.181], [5.37, 3.769, 22.705], [6.989, 6.67, 18.477], [7.303, 8.188, 17.162], [5.329, 2.682, 18.403], [6.458, 5.769, 16.746], [1.871, 1.331, 22.649], [8.871, 10.459, 21.182], [7.264, 1.623, 18.626], [1.876, 5.212, 21.182], [3.544, 3.077, 16.291], [8.869, 1.328, 22.656], [0.168, 0.586, 16.902], [5.404, 5.341, 19.022], [10.028, 10.334, 14.431], [8.659, 7.585, 12.141], [1.114, 3.268, 15.561], [0.302, 5.391, 16.987], [2.712, 1.764, 11.389], [0.482, 8.738, 12.934], [2.824, 1.558, 14.206], [9.218, 4.089, 14.757], [8.615, 6.052, 15.156]]}, "structure_after_r2SCAN": {"cell_angstrom": [10.5, 10.5, 28.0], "elements": "O Si O Si O O Si Si O Si O Si O O O O Si O O O O Si Si O O O Si O O O O O Si O O O O Si O O O O Si O O Si Si Si O O O Si O O Si O O O O O O Si Si O O O O O Si Si Si Si O O O O O Hf O Hf O Hf O O O O Hf O O O Hf O O O Hf Hf O O O O O Hf O O O Hf O O O O O Hf Hf Hf Hf Hf Hf O O Hf O O O O Hf Hf O Hf O O Hf O Hf O O O O Hf Hf Hf O O O O La Ba O O Ba O O La O", "tags": "110001111000001110101000011001101010100010010100000011001001111111111100121211121111221212211211111221221222122112122122212212122222111122121211111111111", "positions_angstrom": [[0.014, 1.282, 12.384], [6.679, 2.492, 11.213], [5.775, 4.204, 5.544], [0.482, 7.724, 6.188], [7.397, 4.171, 7.554], [2.847, 3.601, 9.882], [5.691, 10.227, 10.94], [6.497, 1.855, 15.218], [6.233, 3.713, 12.214], [7.151, 4.893, 6.108], [1.87, 5.605, 8.423], [2.647, 4.184, 8.433], [4.549, 8.046, 6.446], [10.038, 4.964, 7.419], [6.856, 2.803, 9.635], [6.328, 5.868, 10.934], [5.874, 6.964, 9.878], [0.224, 9.252, 5.643], [7.374, 7.731, 9.782], [6.677, 8.81, 7.558], [5.579, 1.312, 11.425], [1.114, 0.074, 6.096], [10.056, 5.0, 5.788], [2.691, 8.866, 8.349], [0.391, 0.531, 7.464], [1.469, 4.909, 11.903], [2.672, 5.519, 12.78], [0.072, 7.45, 7.763], [1.223, 1.496, 5.315], [10.258, 5.87, 10.009], [2.94, 9.665, 12.931], [8.544, 4.627, 5.284], [3.321, 8.751, 9.865], [0.797, 4.043, 5.308], [4.096, 5.298, 12.079], [3.434, 2.932, 5.599], [6.801, 10.274, 9.706], [5.918, 7.465, 7.077], [4.088, 4.281, 7.698], [10.306, 6.548, 5.306], [4.788, 9.012, 15.411], [8.363, 1.619, 7.649], [0.286, 5.98, 8.444], [10.258, 3.333, 10.717], [2.669, 10.062, 6.149], [5.691, 5.264, 12.299], [9.507, 0.617, 8.272], [7.537, 9.067, 8.904], [5.611, 6.534, 8.369], [2.092, 7.518, 6.136], [8.942, 9.605, 8.376], [4.738, 3.371, 6.502], [8.135, 1.977, 11.692], [9.842, 1.024, 9.808], [7.131, 2.637, 8.039], [1.788, 3.089, 7.561], [9.445, 5.125, 12.503], [5.706, 2.26, 7.272], [6.842, 6.506, 6.14], [2.833, 4.575, 14.124], [4.152, 10.12, 10.229], [9.666, 1.886, 11.172], [2.36, 3.191, 14.841], [4.437, 7.624, 10.205], [2.36, 7.07, 13.094], [6.115, 9.117, 11.954], [7.987, 1.959, 14.623], [2.045, 8.512, 10.831], [1.859, 8.524, 12.476], [-0.036, 4.825, 11.291], [1.808, 2.898, 5.924], [3.081, 8.616, 6.783], [1.602, 9.828, 15.254], [1.496, 9.422, 22.483], [8.502, 3.12, 17.97], [4.996, 9.42, 22.479], [3.428, 0.376, 16.841], [-0.21, 7.03, 18.224], [9.966, 8.674, 17.269], [3.247, 3.022, 22.045], [1.417, 3.02, 18.29], [3.27, 1.783, 18.26], [1.803, 8.225, 18.115], [3.225, 5.749, 16.846], [3.249, 4.492, 20.654], [6.748, 4.491, 20.663], [3.298, 7.041, 18.422], [1.505, 6.979, 22.427], [7.948, 9.039, 14.247], [-0.254, 4.495, 20.666], [6.746, 3.018, 22.05], [1.526, 0.545, 18.801], [6.604, 0.975, 16.689], [8.496, 6.978, 22.434], [5.369, 9.808, 17.123], [10.061, 1.914, 18.332], [5.233, 1.144, 14.537], [6.158, 3.394, 15.749], [1.525, 5.783, 18.852], [1.5, 4.17, 22.475], [6.75, 1.766, 20.463], [3.491, 10.478, 14.628], [3.254, 7.02, 20.469], [-0.261, 1.769, 20.468], [8.456, 6.291, 18.762], [4.999, 5.609, 20.951], [-0.256, 9.74, 20.669], [6.749, 7.018, 20.472], [6.174, 6.165, 13.542], [3.245, 9.74, 20.662], [8.494, 4.169, 22.483], [4.929, 4.522, 16.873], [1.529, 4.602, 17.094], [3.248, 8.271, 22.056], [1.08, 9.844, 17.118], [-0.254, 8.274, 22.062], [8.496, 5.61, 20.959], [4.858, 8.302, 18.394], [4.998, 1.726, 22.415], [6.746, 8.27, 22.059], [3.245, 1.765, 20.463], [8.445, 0.705, 18.888], [6.748, 9.738, 20.665], [4.998, 6.976, 22.428], [6.839, 7.616, 14.983], [-0.255, 3.022, 22.053], [5.042, 0.587, 18.833], [4.997, 10.854, 20.946], [-0.252, 7.021, 20.477], [8.494, 9.421, 22.487], [1.495, 10.857, 20.952], [4.994, 4.168, 22.476], [6.635, 7.029, 18.264], [6.978, 8.531, 16.978], [5.01, 3.068, 18.267], [6.163, 6.081, 16.556], [1.494, 1.73, 22.42], [8.495, 10.858, 20.953], [6.904, 2.021, 18.406], [1.499, 5.611, 20.953], [3.201, 3.226, 16.32], [8.492, 1.727, 22.426], [-0.185, 0.911, 16.686], [5.034, 5.708, 18.805], [9.72, 10.549, 14.269], [8.6, 7.612, 12.114], [0.851, 3.545, 15.381], [-0.083, 5.66, 16.786], [2.591, 1.707, 11.24], [0.329, 8.818, 12.843], [2.593, 1.828, 14.078], [8.944, 4.408, 14.752], [8.391, 6.467, 14.993]]}, "run_times": ["melt and quench of 2 cells with the learned potential PET-MAD, 64 runs (153 atoms): 1,863 to 4,908 s each on 4 vCPUs (AMD EPYC, Intel Xeon).", "r²SCAN relaxation, 128 runs (153 atoms): 119 to 816 s each on 16 vCPUs (AMD EPYC, Intel Xeon).", "HSE06 single point, 4 runs (153 atoms): 329 to 444 s each on 16 vCPUs (AMD EPYC)."]}